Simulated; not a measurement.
{"formula": "HoTmO2(CN2)", "space_group": "P3m1", "property": "refractive index and optical absorption", "method": {"name": "r²SCAN by independent particles, moved to HSE06's gap, without excitons, local fields, phonons or spin–orbit coupling", "program": "our DFT code", "known_error": "We have no test with 4f electrons held in the core, and in our tests on 54 other crystals with direct gaps over 1.2 eV, it missed the refractive index measured below the gap by 3% on average."}, "notes": ["The remaining notes are on the crystal's structure and ground state.", "Ho and Tm are calculated as trivalent, with their 4f electrons held in the core, so those moments and levels are left out. Their PAW files are pslibrary's, regenerated with an added f projector that was set by agreement with VASP.", "Tm's empty 4f level may really lie below the conduction band, and narrow the gap.", "The gap in r²SCAN is usually too narrow, unless a real 4f level lies inside it."], "values": {"refractive_index_at_long_wavelengths": 1.95, "electronic_permittivity": 3.79, "refractive_index_at_589_nm": 1.98, "refractive_index_at_589_nm_by_polarisation": {"across c": 1.85, "along c": 2.22}, "birefringence_at_long_wavelengths": 0.332, "birefringence_at_589_nm": 0.362, "abbe_number": 39, "onset_of_direct_absorption_at_1_per_μm_eV": 6.09, "onset_above_band_gap_eV": 0.85, "onset_of_direct_absorption_at_10_per_μm_eV": 6.44, "direct_absorption_at_589_nm_per_μm": 0, "efficiency_of_an_ideal_solar_cell_0.5_μm_thick_by_direct_absorption_percent": 0.0}, "structure": {"cell": {"a": 3.654, "c": 8.107}, "sites": [["Ho", "1a", 0, 0, 0], ["Tm", "1b", "1/3", "2/3", 0.3524], ["C", "1c", "2/3", "1/3", 0.6751], ["O", "1a", 0, 0, 0.281], ["O", "1b", "1/3", "2/3", 0.0761], ["N", "1c", "2/3", "1/3", 0.5239], ["N", "1c", "2/3", "1/3", 0.8265]], "relaxed_in": "r²SCAN", "starting_structure": "a calculated one from the Open Quantum Materials Database"}, "ground_state": {"method": "r²SCAN", "program": "our DFT code", "energy_above_hull_meV_per_atom": 1, "magnetic_order_without_4f_moments": "none"}, "notes_on_the_results": {"notes": ["Every transition is moved up by 0.83 eV, which makes the least direct gap 5.25 eV, as in HSE06. That is also its band gap, to within 0.02 eV.", "The transition across r²SCAN's least direct gap, at Γ, is forbidden or nearly so: its Kane energy 2|p|²/m is under 0.01 eV. The first transition at that point whose mean Kane energy is 1 eV or more lies 0.82 eV higher.", "Direct absorption that is under 1 per μm, but can still matter in a thick piece, begins at the least direct gap of 5.25 eV.", "Some polarisation reaches 1 per μm at 6.04 eV, and at 6.23 eV all of them do, a spread of 0.18 eV. By axis, it is first reached at 6.23 eV across c and 6.04 eV along c.", "Up to 12 eV, the mean ε₂, smoothed by 0.1 eV, has peaks of 7.1 at 7.5 eV, 6.1 at 8.7 eV and 4.3 at 9.7 eV.", "Local fields, which are strong in a molecule or a molecular ion, would lower the index most along its bonds, and can halve the birefringence, though they hardly changed a carbonate's. The 4f electrons of Ho and Tm are held in the core, so every transition from or to them is missing, and the real crystal can absorb light below these onsets.", "The onsets share the error of HSE06's gap. In our tests on crystals other than halides to which it gave 4 to 6 eV, HSE06 missed 14 measured band gaps by 0.4 eV on average, nearly always too narrow, and 28 edges of absorption by as much, either way."]}, "run_times": {"this_property": ["Our DFT code, HSE06 single point with band energies (7 atoms, 75 k-points, bands at 5 k-points): 51 s on 16 vCPUs (Intel Xeon).", "Our DFT code, r²SCAN single point with independent-particle optics (7 atoms, 243 k-points, 56 bands, k·p interpolation between the k-points): 44 s on 4 vCPUs (Intel Xeon).", "Our DFT code, r²SCAN single point with independent-particle optics (7 atoms, 243 k-points, 1 k-point for the optics, 23 empty bands): 12 s on 4 vCPUs (Intel Xeon).", "Together these used 17 vCPU-minutes."]}}